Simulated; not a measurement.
{"formula": "FrTi2Br7", "space_group": "P2_1/m", "property": "magnetic ground state among collinear orders", "method": {"name": "r²SCAN+U+rVV10 (U = 1.4 eV on Ti)", "program": "dft", "known_error": "On oxides and halides with a U in our tests, it told rightly whether a magnet has a net moment or is an antiferromagnet in 158 of 184, missed measured ordered moments by 0.3 μB on average, and gave an order to 10 of 11 that really have none."}, "notes": ["The moments are spins alone, and a site's is that within a sphere whose radius is about 0.4 of its atom's shortest bond.", "The values with spin–orbit coupling rest on a further run, with no atom moved and the spins started along c. All the others leave it out.", "Nearly all the compounds of Fr from which the hull is built are copies of like elements' compounds, so a missing competing phase is likelier than usual.", "In our tests on five chlorides and bromides, the gap in r²SCAN with a U was up to 1.5 eV too narrow.", "A U can give moments to a compound with one d electron that really has none, as it does the metal SrVO₃, and VO₂, whose ions really pair."], "caution": "Some of these results are doubtful; see the notes after them.", "values": {"magnetic_order": "antiferromagnetic", "kind_of_order_is_decided_in_this_method": true, "net_moment_μB_per_formula_unit": 0.0, "site_moments_μB": {"Ti": [0.84, -0.84]}, "with_spin_orbit": {"sizes_of_spin_moments_μB": {"Ti": 0.84}}, "without_it_on_the_same_k_points": {"sizes_of_spin_moments_μB": {"Ti": 0.84}}, "list_of_orders": [{"order": "the ground state's order (spins opposed in none of the Ti–Ti pairs at 3.41 Å, all at 3.77 Å, all at 6.25 Å and all at 6.48 Å)", "energy_meV_per_magnetic_atom": -2.2}, {"order": "spins opposed in none of the Ti–Ti pairs at 3.41 Å, all at 3.77 Å, none at 6.25 Å and all at 6.48 Å", "energy_meV_per_magnetic_atom": -2.1}, {"order": "spins opposed in none of the Ti–Ti pairs at 3.41 Å, all at 3.77 Å, all at 6.25 Å and none at 6.48 Å", "energy_meV_per_magnetic_atom": -2.0}, {"order": "spins opposed in none of the Ti–Ti pairs at 3.41 Å, all at 3.77 Å, none at 6.25 Å and none at 6.48 Å", "energy_meV_per_magnetic_atom": -2.0}, {"order": "spins opposed in all of the Ti–Ti pairs at 3.41 Å, all at 3.77 Å, none at 6.25 Å and none at 6.48 Å", "energy_meV_per_magnetic_atom": -1.1}, {"order": "parallel spins", "energy_meV_per_magnetic_atom": 0}]}, "structure": {"cell": {"a": 6.657, "b": 12.357, "c": 7.635, "beta": 91.17}, "sites": [["Fr", "2e", 0.0675, 0.25, 0.3653], ["Ti", "4f", 0.4058, 0.1114, 0.8578], ["Br", "2e", 0.1023, 0.25, 0.8671], ["Br", "2e", 0.5574, 0.25, 0.0958], ["Br", "2e", 0.5651, 0.25, 0.6361], ["Br", "4f", 0.2512, 0.0025, 0.6267], ["Br", "4f", 0.2618, 0.5017, 0.1143]], "relaxed_in": "r²SCAN+U+rVV10 (U = 1.4 eV on Ti)", "starting_structure": "a guess, made by putting other elements into another crystal's structure, with its cell estimated from like compounds, by learned potentials and a fit to DFT's volumes"}, "ground_state": {"method": "r²SCAN+U+rVV10", "program": "dft", "energy_above_hull_meV_per_atom": 0}, "notes_on_the_results": {"notes": ["By their coarse meshes of k-points, the list's energies can be several meV off.", "Spins are parallel out to 3.42 Å, and opposed in all of the Ti–Ti pairs at 3.71 Å. The spins form alternating (101) layers, 2.4 to 2.6 Å apart.", "This is the lowest state found from 18 collinear starts. The list's distances and energies, per Ti, are from rougher runs with fewer k-points, on the structure relaxed from parallel spins. With the two compared states relaxed and with the full k-points, this state lies 4.4 meV per Ti below parallel spins. The list leaves out further states, from −1.1 up.", "The electrons with a U may settle in several states, and this is the lowest that a search found in this cell. A run that starts from free atoms' orbitals, with high parallel spins, ends instead in another insulating state. That lies 15 meV per atom above the lowest state that a search of the orbitals finds, with both on a starting guess that a learned potential had relaxed and DFT hadn't."]}}